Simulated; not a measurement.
{"formula": "AlBO3", "space_group": "Pnma", "property": "band gap", "method": {"name": "HSE06, without phonons or spin–orbit coupling, but for the values that name the coupling", "program": "dft"}, "notes": ["HSE06's band edges were sought on its k-mesh, at points where the ground state's bands lie at or near their edges, and where its own levels pointed to a narrower gap. So a place that symmetry doesn't fix is usually taken from those bands, and is only rough.", "Coordinates of k are in the reciprocal axes of the conventional cell."], "caution": "The crystal's structure or ground state is in some doubt; see the notes after the results.", "structure": {"cell": {"a": 5.346, "b": 7.161, "c": 4.266}, "sites": [["Al", "4a", 0, 0, 0], ["B", "4c", 0.1298, 0.25, 0.4984], ["O", "4c", 0.0342, 0.25, 0.2006], ["O", "8d", 0.1885, 0.0868, 0.6552]], "relaxed_in": "r²SCAN", "starting_structure": "a calculated one from the Alexandria database"}, "values": {"band_gap_eV": 7.61, "gap_type": "indirect", "valence_top_at": "near k = (0, 0, 0.12)", "conduction_bottom_at": "near k = (0, 0, 0.43)", "least_direct_gap_eV": 7.69, "least_direct_gap_at": "near k = (0, 0, 0.39)", "band_gap_with_spin_orbit_eV": 7.61}, "ground_state": {"method": "r²SCAN", "program": "dft", "energy_above_hull_meV_per_atom": 49, "band_gap_eV": 6.48, "magnetic_order": "none"}, "notes_on_the_results": {"notes": ["Spin–orbit coupling doesn't change the gap in r²SCAN on this structure, and so is taken not to change HSE06's.", "The remaining notes are on the crystal's structure and ground state.", "Another structure of this formula, a measured one (COD 9011183) in space group R-3c, lies 48 meV per atom below the crystal."], "on_the_method": {"known_error": "In our tests on 19 crystals other than halides to which it gave over 6 eV, HSE06 missed the measured gap, mostly an edge of absorption, by 0.65 eV on average, and was usually too narrow."}}, "run_times": {"this_property": ["HSE06 single point with band energies (20 atoms, 54 k-points, bands at 9 k-points): 17 s on 16 vCPUs (AMD EPYC).", "r²SCAN+SOC single point with band energies (20 atoms, 72 k-points, with a search for the band edges over many further k-points): 10 s on 16 vCPUs (AMD EPYC).", "Together these used 7.2 vCPU-minutes.", "Of these, the runs added for a study of the band edges with spin–orbit coupling (methods run: r²SCAN+SOC) used 2.7 vCPU-minutes.", "A calculation may also rest on runs that weren't added for it."]}}